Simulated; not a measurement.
{"formula": "Ba4Zr3O10", "space_group": "I4/mmm", "property": "point defect", "of": {"defect": "interstitial O"}, "method": {"name": "r²SCAN supercell at one k-point, searched from several starting structures in PBEsol, relaxed in VASP, given its energies by single points in our DFT code, corrected for its size, and set against HSE06's band edges", "program": "VASP 6.6.1 for the supercells' structures, with our DFT code for their energies, our DFT code for the band edges and the permittivity, and pydefect 0.10.1 for the correction", "known_error": "This sort of defect wasn't checked systematically, but donors' levels deeper than 0.1 eV were 0.4 eV from measured ones on average, and anion vacancies' 0.6 eV; formation energies were 0.5 eV off for Schottky and Frenkel pairs, nearly all in halides, and a like calculation of neutral oxygen vacancies was 0.8 eV off. All those tests but the oxygen vacancies' had VASP's energies for the supercells, and not our DFT code's. The cells weren't relaxed again in our DFT code, which would usually change the energies only slightly. A capture's relaxation and emission peak are more sensitive to that."}, "notes": ["Charges from +2 to −2 were calculated, in a supercell of 85 atoms whose images lie 9.4 Å apart. There, at one mean-value k-point, away from Γ, VASP relaxed 16 defect structures with PBEsol, and then, with r²SCAN, the best at each charge that the defect held. A relaxation stops, often at its first step in the second functional, once it is predicted to gain under 4 meV more in the first or 8 meV in the second, and that gain is counted. One that runs out of steps may have up to 50 meV left. The size correction (after Kumagai and Oba) uses a static permittivity of 28 to 47 by axis.", "The remaining notes are on the crystal's structure and ground state.", "The gap in r²SCAN is typically 20 to 30% too narrow, by our tests."], "caution": "Some of these results are doubtful; see the notes after them.", "values": {"host_band_gap_eV": 4.69, "stable_charges": [2, 0, -2], "further_charges_may_be_stable": true, "transition_levels": [{"charges": "+2/0", "above_valence_band_eV": 0.16, "below_conduction_band_eV": 4.52}, {"charges": "0/-2", "above_valence_band_eV": 2.37, "below_conduction_band_eV": 2.32}], "formation_energy_with_fermi_level_at_valence_band_top_eV": {"+2": 0.96, "0": 1.29, "-1": 4.1, "-2": 6.02}, "formation_energy_with_fermi_level_in_mid_gap_eV": 1.29, "growth_for_these_energies": {"favours_the_defect": "most", "chemical_potentials_from_elements_at_0_K_eV": {"O": -1.1}, "in_equilibrium_with": ["O₂ gas at 1000 K and 1 bar"]}, "opposite_growth": {"chemical_potentials_from_elements_at_0_K_eV": {"O": -5.72}, "in_equilibrium_with": ["elemental Ba", "solid BaZrO₃ from the Materials Project"], "adds_to_formation_energy_eV": 4.62}, "capture_of_a_carrier": {"charge_before": -1, "captures": "electron", "zero_phonon_line_eV": 2.76, "relaxation_energy_eV": 2.29, "mean_phonon_energy_meV": null, "huang_rhys_factor": null, "classical_barrier_to_nonradiative_capture_eV": null, "emission_peak_if_radiative_eV": null, "emission_width_at_300_K_eV": null}}, "structure": {"cell": {"a": 4.204, "c": 30.258}, "sites": [["Ba", "4e", 0, 0, 0.2963], ["Ba", "4e", 0, 0, 0.4311], ["Zr", "2a", 0, 0, 0], ["Zr", "4e", 0, 0, 0.1399], ["O", "4c", 0, 0.5, 0], ["O", "4e", 0, 0, 0.0695], ["O", "4e", 0, 0, 0.2089], ["O", "8g", 0, 0.5, 0.139]], "relaxed_in": "r²SCAN", "starting_structure": "a calculated one from the Alexandria database"}, "ground_state": {"method": "r²SCAN", "program": "our DFT code", "energy_above_hull_meV_per_atom": 0, "magnetic_order": "none"}, "notes_on_the_results": {"notes": ["Aligned by the mean electrostatic potential, HSE06's valence-band top lies 0.72 eV below r²SCAN's, and its conduction-band bottom 0.28 eV above r²SCAN's, whose gap is 3.69 eV with the supercell's settings. Unless it is said below, a deep level stays put while those edges move, so its depth changes by that edge's shift.", "The formation energies and levels are from single points in our DFT code with r²SCAN, at the same k-point, on the structures that VASP relaxed: the perfect cell's and the defect's at charges of +2, 0, −1 and −2. The elements' energies are our DFT code's too, as the chemical potentials are. The structures, the spins, the orbitals that decide which states count and the relaxation that follows a capture are VASP's. So are r²SCAN's own gap and band edges above, and the energy by which the perfect crystal traps a carrier, which therefore compares only roughly with the energies here.", "The level (+2/0) is where those two charges cross, but the charge +1 may be stable between them, since its electron might trap itself in so polar a crystal, and no distortion that would trap it was calculated. The charge of 0 may not be stable at all, since the state at a charge of +1 may lie lower. The level (0/−2) takes more than one electron at once (negative U), and there the charge −1 lies 0.44 eV higher.", "At a charge of −2, it has 4 Ba at 2.45 Å and 4 O at 2.86 Å. At a charge of 0, it has 1 O at 1.48 Å, and one O atom has moved 0.7 Å away from it. At a charge of +2, it has 2 O at 1.50 Å.", "From its element at 0 K, whatever else that would form, it costs 1.10 eV less.", "At a charge of −1 the defect can capture an electron from the conduction-band bottom, which frees 2.76 eV. The atoms then rearrange, by 23.2 amu^½ Å in mass-weighted distance, and give 2.29 eV to phonons, so the emission peaks at 0.48 eV. Of that relaxation, 0.31 eV is the correction for the cell's size, mostly for the ions' polarisation beyond it. The motion and its forces are only those within the cell. An atom moves by 1.5 Å or more, so that distance is too long if a like site lies nearer. By the forces that set off that motion, the phonons' mean energy is 53 meV, and so the Huang–Rhys factor is 43. That makes the band 0.82 eV wide at half its height in the cold, and 0.93 eV at 300 K. The two states' parabolas cross 0.03 eV up, which is the classical barrier to capture without light. Any error in HSE06's gap passes into these energies. This capture is at the level (−1/−2), 1.92 eV above the valence-band top and 2.76 eV below the conduction-band bottom. That isn't among the levels above, since the state at a charge of −1 misses being stable by 0.44 eV where it comes nearest. In that state, with one unpaired electron and 92% of the atoms' spin on two O, it has 1 O at 2.03 Å and 1 Zr at 2.17 Å, and one O atom has moved 1.0 Å away from it. One pair of parabolas doesn't describe so long a move, so the phonons' energy, the Huang–Rhys factor and the barrier can't be trusted. By these energies so much of what the capture frees goes to phonons that it would hardly give light, so its peak and width are only for information. In our tests in GaN, this method's emission peaks were 0.15 to 0.9 eV too low.", "These further numbers aren't settled. With a calculated band mass of 0.55 free-electron masses, a hydrogen-like model would bind the electron at a charge of +1 by roughly 0.019 eV.", "O₂ is taken as no richer than at 1000 K and 1 bar, and all else is at 0 K. With the Fermi level less than 1.68 eV below the conduction-band bottom its energy is below zero, so it would form until it had pushed the Fermi level back.", "The level (+2/0) lies inside r²SCAN's own valence band, and would leave the gap if it moved with that edge to HSE06's. By this method, the last hole at a charge of +2 is bound hardly more deeply, if at all, than one that traps itself in the perfect crystal, which gains 0.51 eV with its self-interaction avoided. So it may belong or pass to the host, and that charge may not be stable. Each charge's spin was chosen at a k-point that splits degenerate levels, and in PBEsol unless another came close there, so a higher one may be the true one. Only its likeliest places were calculated, so a lower one may have been missed. Only the nearest neighbours are listed, so longer bonds may be left out. HSE06 often makes so wide a gap too narrow, by a few tenths of an eV or, in the widest, by over 2 eV, so levels may lie further from one edge or both than is given, and one just inside the true gap may be missed. The edges' error also passes into the formation energies of charged states, and of those with a shallow or localised carrier."]}, "run_times": {"this_property": ["Our DFT code, r²SCAN single point, 6 runs: from 16 s (17 atoms, 49 k-points) to 3.1 min (86 atoms, 1 k-point, spin-polarised, charged cell) on 4 vCPUs (Intel Xeon), summing to 10 min.", "Our DFT code, HSE06 single point with band energies (17 atoms, 25 k-points, bands at 3 k-points): 31 s on 16 vCPUs (AMD EPYC).", "Our DFT code, r²SCAN single point with band energies (17 atoms, 81 k-points, bands at 4 k-points): 5 s on 16 vCPUs (AMD EPYC).", "Our DFT code, r²SCAN DFPT Γ-point phonons, permittivity and Born charges with their ground state (17 atoms, 49 k-points, further k-points of its own for the field's response): 30 s on 16 vCPUs (AMD EPYC).", "pydefect, finite-size charge corrections, 16 runs: 2 to 4 s each on 4 vCPUs, summing to 43 s.", "Its runs, timed or not, include those on the perfect crystal, and any on an element, but not those behind its hull of competing phases."]}}